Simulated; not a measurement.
{"formula": "TiNbCu2Si4", "space_group": "P4mm", "property": "orbital make-up of the electronic states", "method": {"name": "r²SCAN, with Löwdin's projections of the states", "program": "our DFT code", "known_error": "In our tests on 61 crystals, our DFT code and VASP agreed within 0.05 eV on a centre and 1 point on a share nine times in ten, but another choice of orbitals often changes a share by 10 to 60% of itself, and typically moves a centre by 0.1 eV, or by 0.3 for an early metal's d and 0.7 for a metal's p."}, "notes": ["Our DFT code projects the states on free atoms' orbitals, made orthogonal by Löwdin's method, and our own script averages over energy, so counts and shares are approximate.", "A shell's centre is the mean energy of the middle 80% of its filled states, over all its element's atoms, and its marks are the means around their 10% and 90% points. Its count includes its share of the bonds, so a formally empty shell has one too.", "Energies are from the Fermi level, and states are counted down to −12 eV, or −17 for Ti 3d, Nb 4d and Si 3p. A shell may have gaps between its marks, so its centre is a mean and needn't be a level. Weight in a distant band can pull a mark far out, and the centre too.", "Densities of states are of both spins, and are converged to about 5%, except beside narrow peaks and in dips. Those at the Fermi level are averaged over about 0.1 eV, so beside a steep edge they take in its tail.", "The rest of the states lies in shells that aren't named, such as most elements' outer s, or in no orbital, as between the atoms. Most metals' empty p shells aren't projected on, so their neighbours' counts and shares take in part of that weight."], "structure": {"cell": {"a": 3.564, "c": 8.679}, "sites": [["Ti", "1a", 0, 0, 0], ["Nb", "1b", 0.5, 0.5, 0.4565], ["Cu", "2c", 0.5, 0, 0.7366], ["Si", "1a", 0, 0, 0.5528], ["Si", "1b", 0.5, 0.5, 0.9217], ["Si", "2c", 0.5, 0, 0.2257]], "relaxed_in": "r²SCAN", "starting_structure": "a calculated one from the Open Quantum Materials Database"}, "values": {"filled_shells": {"Ti 3d": {"electrons_per_atom": 3.2, "centre_eV": -2.0, "lower_mark_eV": -6.0, "upper_mark_eV": -0.4}, "Nb 4d": {"electrons_per_atom": 4.6, "centre_eV": -2.78, "lower_mark_eV": -7.1, "upper_mark_eV": -0.7}, "Cu 3d": {"electrons_per_atom": 9.7, "centre_eV": -3.81, "lower_mark_eV": -5.2, "upper_mark_eV": -2.3}, "Si 3p": {"electrons_per_atom": 2.9, "centre_eV": -3.9, "lower_mark_eV": -8.2, "upper_mark_eV": -1.2}}, "states_at_the_fermi_level_per_eV_per_atom": 0.18, "mean_states_per_eV_per_atom_in_ranges_from_the_fermi_level": {"−1.5 to 0 eV": 0.48, "−0.3 to 0 eV": 0.23, "0 to 0.3 eV": 0.2, "0 to 1.5 eV": 0.26}, "shares_at_the_fermi_level_percent": {"Ti 3d": 33, "Nb 4d": 26, "Si 3p": 25, "Cu 3d": 6, "the rest": 9}, "states_at_the_fermi_level_per_eV_per_atom_of_its_element": {"Ti 3d": 0.49, "Nb 4d": 0.39, "Cu 3d": 0.045, "Si 3p": 0.091}}, "ground_state": {"method": "r²SCAN", "program": "our DFT code", "energy_above_hull_meV_per_atom": 0, "magnetic_order": "none"}, "notes_on_the_results": {"notes": ["Within 1.5 eV of the Fermi level the density of states, per eV and atom and averaged over about 0.1 eV, is highest (0.65) at −0.60 eV. Within 1.5 eV of the Fermi level it is lowest (0.13) at +0.80 eV."]}, "run_times": {"this_property": ["Our DFT code, r²SCAN single point with density of states (8 atoms, 400 k-points, 2,592-point k-mesh for the density of states): 53 s on 4 vCPUs (AMD EPYC)."]}}